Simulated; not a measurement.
{"what": "The least recoil energy that knocks Br off a surface, as in sputtering and in the ion step of plasma atomic layer etching", "surface": "bare Mo(110), then modified (added Br: 4 in the cell, or 4.8 per nm²)", "kick": "It's given to the Br atom, along the outward normal.", "series": "Other records change the material, its ending, the modifier, its coverage, the kicked atoms or the angle.", "method": "Born–Oppenheimer molecular dynamics in plane-wave PAW DFT, with r²SCAN in VASP, a cutoff of 400 eV and no dipole correction. It has a shifted 2×2 mesh, Gaussian smearing of 0.2 eV, whose free energy it follows, and the PAW files Br and Mo.", "search": "The kicked atoms are given one common velocity, and the rest start still, at 0 K. Velocity Verlet moves them on VASP's forces, with no thermostat and a time step that keeps each move under about 0.1 Å. As bonds stretch, the electrons are solved again from spin-polarised starts, and a lower state is taken. A trial near the threshold then goes back to about where that state became the lower. The energy that it still gains is added to the outward motion of the kicked atoms and their ligands. A trial ends once the leading atom has turned back, or has come clear, with whatever it carries, by 2.5 Å more than the covalent radii's sum and at least 4 Å, or by 0.8 Å less once it's over the whole slab and pulled by under 0.2 eV/Å. One that does neither in 1.6 ps or 700 steps, or that nears the slab's next image, counts as not leaving. One that is clear counts as leaving if it has energy to spare. That is its kinetic energy along the normal, less the binding that remains and the numerical drift of the total energy, of which a hot molecule, or one with atoms that weren't kicked, is charged only its rise's share. The binding comes from the slab and the fragment calculated apart, each neutral and as it stands. Kicks are tried until one that takes it off and one that doesn't lie within 6%. That assumes that a stronger kick never does less, which can fail where the atom runs into others or can take them with it. Where that seemed likely, a weaker kick was tried too.", "limits": "This is one site and one direction, and counts only the first flight. What leaves is taken to be neutral, and the electrons stay in their lowest state that was found. Their total spin is free to change, which a real flight may be too quick for, and would then cost more. There are no vibrations, which would spread the threshold, and no spin–orbit coupling, which would lower it for a heavy open-shell atom. It isn't the ion energy at which sputtering begins, since an ion passes on only part of its energy, and that has to be turned outwards.", "check_against_measurements": "Three thresholds in r²SCAN were checked against electron-beam damage. A threshold's largest part is the energy to free an atom, which was checked by 24 elements' cohesive energies, without zero-point or spin–orbit terms. In r²SCAN those are a mean of 0.36 eV (6%) off, and the differences between elements 0.51 eV (25%), of which 94% have the right sign. The three thresholds meet the marks that were set beforehand, but those differences miss theirs, of 20%, so a comparison between elemental solids is rough. Its bonds to other elements weren't checked.", "slab": "Mo₆₀Br₄, over 84 Å². The slab was cut from the bulk crystal, with 5 atomic layers. The lowest 2 are held at the bulk's places. The modified layer is the lowest, in r²SCAN+rVV10 in our DFT code, of those that learned potentials proposed after 8,213 trial structures. A plasma leaves a layer that is less ordered, and often thicker. Its lattice is r²SCAN+rVV10's, from our DFT code. Its free atoms were relaxed in r²SCAN in VASP, to a largest force of 0.02 eV/Å.", "threshold_in_r²SCAN": {"eV": 4.23, "between_eV": [4.166, 4.395], "found": "where the spare energy vanishes, by interpolation", "the_Br_leaves_just_above_it_as": "Br", "ratio_to_the_frozen_removal_energy": 1.03}, "doubts": ["Some of these results are doubtful; see the notes after them."], "the_kicked_atoms": {"about": "In r²SCAN, before the kick. Bonds are judged by distance, up to 1.25 times the covalent radii's sum, but none is counted between a compound's cations, and only one for an H on a non-metal. Bader's charges scatter by about 0.1 e between like atoms.", "kicked_mass_Da": 79.9, "depth_of_the_Br_under_the_highest_atom_Å": 0.0, "bonds_to_the_rest_Å": {"Br–Mo": [2.65, 2.72, 2.76]}, "Bader_charges_e": {"the_kicked_Br": -0.53, "mean_of_the_atoms_that_hold_it": {"Mo": 0.12}}}, "frozen_removal_energy": {"about": "The energy to take the kicked atoms far away with every atom frozen, theirs and the slab's, as single points on the r²SCAN structure. The slab and the free atoms are each neutral, and each the lowest that a few starting spins led to. The other methods start from r²SCAN's electronic states, and only rVV10 has long-range dispersion. Nothing relaxes, so it's more than a desorption energy.", "eV": {"r²SCAN": 4.09, "r²SCAN+rVV10": 4.32, "PBEsol": 4.35, "RPBE": 3.49}, "the_methods": "agree that it costs energy", "spread_eV": 0.85, "spread_%_of_r²SCAN's": 20.9, "moments_in_r²SCAN_μB": {"free Br": 1, "the slab that is left": 0.0}}, "trials_in_r²SCAN": [{"kick_eV": 4.166, "outcome": "Br comes clear, but would fall back", "after_fs": 154, "steps_calculated": 36, "highest_rise_Å": 3.02, "kinetic_energy_along_the_normal_eV": 0.61, "binding_that_remains_eV": 0.69, "spare_eV": -0.06, "drift_of_the_total_energy_%_of_the_kick": -0.4}, {"kick_eV": 4.395, "outcome": "Br leaves", "after_fs": 141, "steps_calculated": 35, "highest_rise_Å": 3.01, "kinetic_energy_along_the_normal_eV": 0.85, "binding_that_remains_eV": 0.69, "spare_eV": 0.17, "drift_of_the_total_energy_%_of_the_kick": -0.3}, {"kick_eV": 6.025, "outcome": "Br leaves", "after_fs": 102, "steps_calculated": 35, "highest_rise_Å": 3.06, "kinetic_energy_along_the_normal_eV": 2.48, "binding_that_remains_eV": 0.68, "spare_eV": 1.83, "drift_of_the_total_energy_%_of_the_kick": -0.3}], "the_slowest_flight_that_left": {"about": "In r²SCAN, after the kick of 4.395 eV. The rise, the kinetic energy and the pull are along the normal, for the centre of mass of the kicked atoms with any ligands that hung on them, less any that have broken away. Their moment is that within the PAW spheres, which hold only part of it.", "columns": ["fs", "rise_Å", "kinetic_energy_eV", "the_cell's_potential_energy_eV", "pull_back_eV_per_Å", "moment_μB"], "rows": [[16.59, 0.53, 3.77, 0.61, 1.83, 0.0], [35.61, 1.06, 2.79, 1.54, 1.75, 0.0], [53.97, 1.5, 2.09, 2.21, 1.42, 0.0], [79.98, 2.03, 1.44, 2.86, 1.0, 0.0], [111.11, 2.56, 1.04, 3.28, 0.55, 0.0], [140.53, 3.01, 0.85, 3.45, 0.34, 0.0]], "hardest_pull_eV_per_Å": 1.92, "at_a_rise_of_Å": 0.7, "as_Br_comes_clear": {"angle_from_the_normal_deg": 4, "kinetic_energy_of_its_sideways_motion_eV": 0.0, "kinetic_energy_of_the_slab_eV": 0.08, "largest_move_of_an_atom_of_the_slab_Å": 0.16}}, "least_energy_of_a_particle_that_could_give_the_kick": {"about": "By the kinematics of one elastic head-on collision, from the r²SCAN threshold. They hold only for one direct hit from behind the atom, as by an electron that has crossed a thin foil, and aren't thresholds for a plasma's ions.", "an_ion_eV": {"He": 23.3, "Ne": 6.57, "Ar": 4.76, "Kr": 4.23, "Xe": 4.5}, "an_electron_keV": 136.0}, "tests_of_the_method": {"The frozen removal energy in r²SCAN on a shifted 4×4 mesh": {"eV": 4.07, "difference_eV": -0.02, "difference_%": -0.6}}, "structure": {"about": "In Å, with atoms counted from 0.", "cell": [[10.428, 0.0, 0.0], [-3.792, 8.044, 0.0], [0.0, 0.0, 24.9]], "symbols": ["Mo", "Mo", "Mo", "Mo", "Mo", "Mo", "Mo", "Mo", "Mo", "Mo", "Mo", "Mo", "Mo", "Mo", "Mo", "Mo", "Mo", "Mo", "Mo", "Mo", "Mo", "Mo", "Mo", "Mo", "Mo", "Mo", "Mo", "Mo", "Mo", "Mo", "Mo", "Mo", "Mo", "Mo", "Mo", "Mo", "Mo", "Mo", "Mo", "Mo", "Mo", "Mo", "Br", "Br", "Mo", "Mo", "Mo", "Mo", "Mo", "Mo", "Mo", "Mo", "Mo", "Mo", "Mo", "Mo", "Mo", "Mo", "Mo", "Mo", "Mo", "Mo", "Br", "Br"], "positions": [[-0.474, 4.692, 2.0], [0.0, 7.373, 2.0], [1.422, 0.67, 2.0], [1.896, 3.352, 2.0], [2.37, 6.033, 2.0], [4.266, 2.011, 2.0], [4.74, 4.692, 2.0], [5.214, 7.373, 2.0], [6.636, 0.67, 2.0], [7.11, 3.352, 2.0], [-2.844, 6.033, 2.0], [-0.948, 2.011, 2.0], [0.948, 5.362, 4.223], [5.214, 0.0, 4.223], [2.844, 1.341, 4.223], [3.318, 4.022, 4.223], [3.792, 6.703, 4.223], [5.688, 2.681, 4.223], [6.162, 5.362, 4.223], [0.0, 0.0, 4.223], [8.058, 1.341, 4.223], [-1.896, 4.022, 4.223], [-1.422, 6.703, 4.223], [0.474, 2.681, 4.223], [2.366, 6.033, 6.448], [6.638, 0.671, 6.451], [4.271, 2.008, 6.447], [4.737, 4.692, 6.451], [5.218, 7.373, 6.448], [7.105, 3.354, 6.447], [3.792, 6.703, 8.695], [8.065, 1.359, 8.668], [5.688, 2.681, 8.661], [6.157, 5.355, 8.691], [-0.007, -0.019, 8.668], [-1.891, 4.029, 8.692], [5.195, 7.437, 10.809], [-0.929, 1.947, 10.809], [7.119, 3.313, 10.812], [-2.853, 6.071, 10.812], [1.463, 0.664, 10.827], [-0.516, 4.699, 10.827], [-1.57, 3.373, 12.953], [2.518, 1.989, 12.953], [9.475, 2.011, 6.448], [13.748, -3.351, 6.451], [11.381, -2.014, 6.447], [11.847, 0.67, 6.451], [12.328, 3.351, 6.448], [14.214, -0.667, 6.447], [10.902, 2.681, 8.695], [15.175, -2.663, 8.668], [12.797, -1.341, 8.661], [13.266, 1.333, 8.691], [7.102, -4.04, 8.668], [5.219, 0.007, 8.692], [12.304, 3.415, 10.809], [6.181, -2.075, 10.809], [14.229, -0.709, 10.812], [4.257, 2.049, 10.812], [8.573, -3.358, 10.827], [6.594, 0.677, 10.827], [5.54, -0.649, 12.953], [9.628, -2.033, 12.953]], "held_atoms": [0, 1, 2, 3, 4, 5, 6, 7, 8, 9, 10, 11, 12, 13, 14, 15, 16, 17, 18, 19, 20, 21, 22, 23], "kicked_atoms": [42], "direction_of_the_kick": [0, 0, 1], "moves_of_over_0.2_Å_by_the_end_of_the_trial_at_4.395_eV": {"Br 42": [0.07, -0.07, 3.01]}}, "notes_on_the_results": {"doubts": ["At 4.166 eV much binding remained where the trajectory stopped, 0.69 eV (16% of the kick). That usually means that the fragment still shares charge with the slab, which r²SCAN exaggerates. Any further loss to the slab is neglected.", "At 4.395 eV much binding remained where the trajectory stopped, 0.69 eV (16% of the kick). That usually means that the fragment still shares charge with the slab, which r²SCAN exaggerates. Any further loss to the slab is neglected."]}, "run_times": ["r²SCAN relaxation in VASP (64 atoms): 746 s on 32 vCPUs (AMD EPYC).", "single point in VASP (r²SCAN), 7 runs (63 to 64 atoms): 154 to 990 s each on 32 vCPUs (AMD EPYC).", "single points of a free atom or molecule in VASP, in several spin states (r²SCAN) (1 atoms): 54 s on 16 vCPUs (AMD EPYC).", "a leg of a r²SCAN trajectory in VASP, 3 runs (64 atoms): 3,557 to 4,479 s each on 32 vCPUs (AMD EPYC, Intel Xeon).", "single points in VASP (r²SCAN, r²SCAN+rVV10, PBEsol, RPBE), 2 runs (63 to 64 atoms): 281 to 609 s each on 32 vCPUs (AMD EPYC).", "single points of a free atom or molecule in VASP, in several spin states (r²SCAN, r²SCAN+rVV10, PBEsol, RPBE) (1 atoms): 83 s on 16 vCPUs (AMD EPYC).", "r²SCAN single point in VASP, with Bader's charges by critic2 (64 atoms): 256 s on 32 vCPUs (AMD EPYC)."]}